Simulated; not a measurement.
{"formula": "EuNi12B6", "space_group": "R-3m", "property": "optical response and colour of a metal", "method": {"name": "r²SCAN", "program": "dft", "known_error": "In our tests on 21 metals, its reflectance near 633 nm missed the measured one by 4 percentage points in the median, but by 19 to 28 in copper, TiN and AuAl₂, and in an earlier test by 38 in VN."}, "notes": ["The spectrum is that of independent particles, without local fields or spin–orbit coupling. The free electrons' damping isn't calculated, but taken as 0.1 eV. The transitions between bands are smeared by 0.1 eV, and their lifetimes, which would smooth peaks and dips, are left out.", "A reflectance is a flat surface's at normal incidence, and the colour is that of its mirror reflection in daylight. They and ε are means over polarisations. The film is free-standing and has that mean ε, and the sunlight is AM1.5G. The sphere is far smaller than the wavelength, and a value for a range is a mean over photon energy.", "These are the figures of the magnetic order that is given, and can change much with that order. The plasma energy and colour can be far off if the moments are false. r²SCAN misplaces the f levels of Eu, so the transitions from or to them are unreliable.", "The lowest plasmon is taken as the first energy at which ε₁ rises through zero with an ε₂ under 2, or under 5 if that zero is sharp. The strongest peak of energy loss can lie far higher. Over 8 eV ε₁ often grazes zero, so the plasmon can be many eV wide, and another zero could have counted. Its energy hasn't been tested against measurement.", "The remaining notes are on the crystal's structure and ground state.", "r²SCAN puts Eu's filled 4f levels too high, which narrows the gap of a compound of divalent Eu or closes it, and its volume can be 5% too small. It also binds trivalent Eu too weakly, by about 0.6 eV for each Eu atom beyond its usual error, in our test against measurement.", "r²SCAN can choose the wrong magnetic order in a metal."], "caution": "The crystal's structure or ground state is in some doubt; see the notes after the results.", "structure": {"cell": {"a": 9.476, "c": 7.351}, "sites": [["Eu", "3a", 0, 0, 0], ["Ni", "18g", 0.3684, 0, 0.5], ["Ni", "18h", 0.0902, 0.9098, 0.3685], ["B", "18h", 0.1428, 0.8572, 0.624]], "relaxed_in": "r²SCAN", "starting_structure": "a measured one from the Crystallography Open Database"}, "values": {"unscreened_plasma_energy_of_free_electrons_eV": 2.8, "least_unscreened_plasma_energy_over_polarisations_eV": 2.7, "polarisation_of_plasmon_and_onset": "along c", "lowest_plasmon_eV": 13.06, "interband_onset_eV": null, "reflectance_percent": {"450 nm": 48, "550 nm": 54, "633 nm": 59, "650 nm": 60}, "permittivity_at_633_nm": {"ε1": -5.8, "ε2": 17}, "interband_ε2": {"0.5 eV": 89, "0.75 eV": 57, "1 eV": 43, "1.25 eV": 27, "1.5 eV": 24, "2 eV": 17, "3 eV": 9.7, "5 eV": 7.4}, "plasmonic_quality_−ε1/ε2_at_633_nm": 0.34, "colour_CIELAB": {"L*": 79, "a*": 0, "b*": 7, "C*": 7}, "sunlight_absorbed_by_an_opaque_piece_percent": 39, "daylight_through_a_10_nm_film_percent": 29, "width_of_hyperbolic_range_eV": 0.0, "absorption_of_a_small_sphere_in_water_um2_per_um3": {"400 to 700 nm": 21, "700 to 1350 nm": 5.2}, "mean_interband_ε2_from_800_to_2500_nm": 44}, "ground_state": {"method": "r²SCAN", "program": "dft", "energy_above_hull_meV_per_atom": 0, "magnetic_order": "antiferromagnetic", "kind_of_order_is_decided_in_this_method": false}, "notes_on_the_results": {"notes": ["The free electrons' plasma energy is 2.80 eV (2.7 across c and 3.0 along c). The plasmon is given for light polarised along c, where the crystal conducts best. That polarisation's ε₁ first rises through zero at 2.83 eV, but with an ε₂ of 9.2 that is too damped to count as a plasmon. The lowest zero that is sharp, or has little loss, is the plasmon at 13.06 eV.", "For light polarised along c, the ε₂ of the transitions between bands is already over 1 at 0.3 eV, the lowest energy that is looked at, so no onset is given. A clear window, in which it stays under 1 just above the plasmon, is looked for only where the plasmon lies under 5 eV.", "The absorption of a small sphere of it in water has no strong, clear peak between 0.5 and 5 eV, but rises to 56 μm² per μm³ by 5 eV. The sphere's plasmon needs ε₁ near −3.5 and a small ε₂.", "From 2.83 eV to 3.81 eV, ε₁ is negative for one polarisation and positive for another, and that is the widest of several such stretches. But to count as hyperbolic it has to be larger in size than ε₂ in both, and no such range is 0.05 eV wide. Within that stretch it comes nearest at 3.29 eV, where ε is −1.5 + 8.7i across c and 1.5 + 8.4i along c.", "The remaining notes are on the crystal's structure and ground state.", "Learned potentials relaxed some other structures of this formula and put them higher, and DFT didn't calculate them, so one may still be lower.", "The magnetic order is undecided, since the lowest states are too close to rank with confidence."]}, "run_times": {"this_property": ["r²SCAN single point with independent-particle optics (38 atoms, 320 k-points, 80-point k-mesh for the optics, 525 bands, k·p interpolation between the k-points, spin-polarised): 7.0 min on 16 vCPUs (AMD EPYC)."]}}